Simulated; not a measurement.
{"material": "amorphous SiO₂/largely crystalline HfO₂ with an oxide layer of 50% Mg and 50% U", "family": "dipole layers between amorphous silica and largely crystalline hafnia", "design": {"dopant": "U", "codopant": "Mg", "share": 50}, "added_cations_1e14_per_cm2": {"Mg": 3.63, "U": 3.63}, "method": "Learned potentials made this structure. NEP89 quenched the two films, and PET-MAD relaxed them, and then, with every mass set to 25 u, melted the middle of the stack at 5000 K, held it at 3200 K for 4.5 ps, cooled it to 1400 K in 9 ps and then to 100 K, and relaxed it. r²SCAN at 500 eV (PAW, Γ point, dipole correction) then relaxed it for up to 12 steps, towards 0.12 eV/Å. Atoms tagged 0 stayed where the potentials put them, and those tagged 2 moved as one body. The undoped stacks' and crystalline oxides' values were calculated beforehand in the DFT code, with the same PAW files. A threshold shift is the vacuum step of a blank, which is the same stack with a layer of HfO₂, less this stack's.", "check_against_measurements": "This method missed its check: for six elements, differences between mean shifts were 0.32 V off, where 0.25 was allowed and predicting no change gives 0.44. That supports a large change's direction, and not its size. The other quantities are unchecked. No measured shift was compared for U.", "limits": "There is no silicon channel, gate metal or fixed charge, and the layer was put at the interface by hand. The potentials have no explicit long-range electrostatics. PET-MAD's energies favour large dipoles more than r²SCAN's do, so it probably exaggerates differences between layers. The slab's free faces can set its gap. The melt's height is fixed by an assumed volume for each oxide, which the added thickness mostly repeats.", "note": "This is one small glass. Its step scatters from glass to glass by 0.6 to 1.2 V, depending on the layer, so only the mean of many is a prediction. A state's shares are as the DFT code divides it among the atoms, and another division would give other shares.", "zero_of_the_shifts": "The blank only adds HfO₂ to HfO₂, which should shift nothing, yet its vacuum step lies 0.26 ± 0.05 V from that of the stack with no layer, for an unknown cause. So the zero of these shifts is unsure by about that much, and those from the blank were mostly more negative than the measured ones.", "threshold_shift_of_all_cells_V": {"mean": -0.366, "standard_error": 0.068, "cells": 126, "mean_from_the_stack_with_no_layer": -0.092}, "r2SCAN": {"vacuum_step_hafnia_less_silica_eV": -1.496, "slab_gap_eV": 0.952, "highest_filled_state_shares": {"O": 0.94, "Si": 0.04, "Hf": 0.0, "U": 0.0, "Mg": 0.01}, "lowest_empty_state_shares": {"O": 0.1, "Si": 0.0, "Hf": 0.01, "U": 0.9, "Mg": 0.0}, "threshold_shift_V": -0.206, "largest_force_left_eV_per_angstrom": 0.1, "dopants": {"Mg": {"effective_coordination_number": 3.95, "oxygen_bond_angstrom": 2.016, "share_of_its_oxygens_on_Si": 0.69, "share_of_its_oxygens_on_Hf": 0.46}, "U": {"effective_coordination_number": 3.94, "oxygen_bond_angstrom": 1.974, "share_of_its_oxygens_on_Si": 0.11, "share_of_its_oxygens_on_Hf": 0.72}}, "Si_O_Si_bridges": 41, "oxygens_on_one_Si": 14, "O_O_bonds": 0}, "structure_from_the_learned_potentials": {"cell_angstrom": [10.5, 10.5, 29.0], "elements": "O O O O O Si Si Si Si O Si Si O O O O O O O O Si Si O O Si Si O O O O Si O O Si Si O O Si O O Si Si Si Si O Si O O O O O O Si Si O O O Si O O O O O Si O O O O O Si O O Hf O Hf Hf Hf Hf O O O O O O O O O O O Hf O O O O O O O O O O O O O O Hf Hf Hf O O O O O Hf Hf Hf O O O O O Hf Hf Hf Hf Hf Hf O Hf O Hf Hf O O O O O Hf Hf O O Hf O O O O O O O O U Mg U Mg O O U O O O O O Mg O Mg U O O O", "tags": "011010011110010011100101011000111100001111111011100001110000000000111001221111211121211221222121121212211212212121211212122122221122111121222112111111111111111111111111", "positions_angstrom": [[1.5, 6.109, 8.512], [9.939, 1.38, 12.319], [1.239, 9.892, 11.724], [9.453, 1.032, 5.185], [10.464, 6.44, 13.893], [4.208, 8.184, 6.19], [9.647, 2.476, 5.98], [9.016, 6.052, 13.246], [3.233, 10.09, 14.562], [3.41, 9.289, 10.263], [7.083, 3.975, 9.37], [3.072, 6.487, 8.378], [7.533, 4.379, 7.881], [9.505, 4.917, 12.181], [8.498, 3.562, 5.566], [2.8, 2.696, 7.504], [2.154, 1.725, 9.74], [0.67, 3.917, 10.324], [8.257, 9.764, 12.022], [9.347, 2.106, 7.543], [7.524, 4.675, 6.295], [9.792, 4.748, 10.605], [7.769, 8.031, 7.623], [3.395, 4.039, 10.06], [6.704, 9.218, 7.653], [0.264, 7.069, 8.865], [5.918, 8.301, 12.149], [3.265, 4.152, 5.42], [8.193, 6.123, 5.91], [9.105, 8.671, 5.383], [2.096, 3.178, 10.507], [2.606, 4.619, 14.312], [9.115, 0.57, 9.75], [6.13, 1.842, 11.02], [9.963, 10.041, 5.696], [0.976, 9.902, 5.177], [5.645, 8.907, 6.468], [2.952, 1.328, 8.368], [5.402, 0.403, 10.949], [2.319, 2.82, 12.087], [7.328, 8.625, 12.788], [1.873, 8.781, 10.813], [8.809, 0.656, 11.396], [4.46, 5.203, 10.501], [9.828, 6.2, 9.862], [2.338, 2.895, 5.947], [7.575, 1.688, 11.687], [3.865, 6.563, 9.817], [5.983, 5.007, 9.991], [3.351, 7.867, 7.543], [0.69, 3.065, 5.815], [9.98, 10.101, 7.318], [4.397, 5.188, 6.058], [4.747, 10.067, 9.739], [5.834, 9.106, 9.031], [4.341, 5.39, 12.129], [5.934, 4.643, 5.855], [2.359, 10.478, 5.792], [3.961, 5.355, 7.626], [3.424, 9.337, 5.37], [2.252, 0.192, 7.424], [2.692, 1.472, 5.197], [4.458, 0.77, 8.632], [8.807, 7.499, 6.516], [10.143, 7.243, 7.38], [4.354, 6.725, 5.443], [0.888, 8.401, 9.538], [8.507, 3.932, 10.108], [6.392, 2.519, 9.547], [9.003, 0.622, 8.1], [7.481, 0.161, 7.67], [2.163, 7.459, 11.711], [4.092, 5.06, 23.394], [5.242, 3.31, 23.819], [7.579, 8.571, 19.597], [1.657, 5.067, 19.107], [0.74, 8.613, 19.509], [1.09, 1.183, 16.022], [10.492, 3.319, 23.823], [5.565, 8.259, 18.85], [2.246, 9.788, 15.862], [9.582, 3.166, 20.161], [2.8, 3.317, 23.77], [4.415, 1.437, 19.322], [5.562, 5.061, 22.005], [6.928, 3.354, 20.097], [2.997, 1.699, 17.11], [5.561, 8.562, 22.003], [10.488, 10.318, 23.818], [6.228, 9.13, 16.164], [8.046, 10.317, 23.769], [8.088, 8.566, 21.811], [5.563, 1.564, 22.0], [3.089, 6.546, 18.313], [2.797, 10.314, 23.766], [6.901, 10.445, 20.117], [7.623, 5.382, 17.959], [2.841, 1.569, 21.811], [5.008, 3.096, 14.802], [2.839, 8.568, 21.806], [0.601, 1.347, 18.042], [5.239, 10.313, 23.816], [5.236, 6.811, 23.818], [4.8, 4.72, 18.82], [3.94, 3.624, 13.136], [1.427, 10.319, 22.293], [2.483, 1.368, 19.169], [8.09, 5.065, 21.814], [10.488, 6.815, 23.819], [2.364, 9.354, 18.552], [8.045, 6.819, 23.769], [4.606, 8.034, 16.499], [6.68, 3.313, 22.294], [6.318, 1.674, 19.047], [1.43, 3.319, 22.295], [10.107, 0.396, 15.197], [7.728, 8.221, 17.433], [8.092, 1.568, 21.812], [6.037, 2.898, 17.293], [8.049, 3.316, 23.77], [9.266, 6.784, 17.58], [4.09, 8.562, 23.392], [9.34, 8.566, 23.397], [4.772, 1.687, 16.273], [6.676, 6.813, 22.294], [9.343, 5.065, 23.398], [2.796, 6.818, 23.762], [4.095, 1.563, 23.394], [1.361, 6.837, 20.198], [8.369, 4.866, 19.774], [6.678, 10.314, 22.293], [0.311, 8.568, 22.007], [7.136, 8.946, 14.425], [1.151, 0.097, 20.252], [9.406, 9.76, 19.408], [8.322, 1.612, 18.369], [9.344, 1.568, 23.398], [2.613, 8.084, 16.986], [0.313, 1.572, 22.007], [2.841, 5.063, 21.809], [1.425, 6.817, 22.29], [9.736, 5.357, 16.22], [4.744, 10.473, 15.095], [0.311, 5.067, 22.005], [7.924, 5.381, 14.269], [0.462, 2.924, 15.076], [1.892, 6.924, 15.47], [3.231, 8.802, 13.644], [1.845, 3.186, 19.904], [9.64, 1.289, 19.73], [1.514, 7.701, 13.566], [5.228, 6.425, 18.532], [9.378, 1.857, 14.166], [7.98, 2.826, 15.238], [5.251, 2.788, 11.959], [1.006, 4.993, 15.366], [10.187, 5.18, 18.795], [6.06, 0.338, 17.23], [5.745, 5.6, 16.179], [1.787, 4.509, 17.195], [0.488, 7.825, 17.627], [1.361, 1.079, 12.514], [9.169, 7.267, 19.547], [4.133, 7.713, 12.166], [6.96, 4.27, 15.798], [6.831, 6.624, 20.182], [2.528, 1.02, 14.158], [8.339, 7.338, 12.61]]}, "structure_after_r2SCAN": {"cell_angstrom": [10.5, 10.5, 29.0], "elements": "O O O O O Si Si Si Si O Si Si O O O O O O O O Si Si O O Si Si O O O O Si O O Si Si O O Si O O Si Si Si Si O Si O O O O O O Si Si O O O Si O O O O O Si O O O O O Si O O Hf O Hf Hf Hf Hf O O O O O O O O O O O Hf O O O O O O O O O O O O O O Hf Hf Hf O O O O O Hf Hf Hf O O O O O Hf Hf Hf Hf Hf Hf O Hf O Hf Hf O O O O O Hf Hf O O Hf O O O O O O O O U Mg U Mg O O U O O O O O Mg O Mg U O O O", "tags": "011010011110010011100101011000111100001111111011100001110000000000111001221111211121211221222121121212211212212121211212122122221122111121222112111111111111111111111111", "positions_angstrom": [[1.5, 6.109, 8.512], [10.076, 1.469, 12.135], [1.308, 9.738, 11.904], [9.453, 1.032, 5.185], [10.637, 6.826, 13.74], [4.208, 8.184, 6.19], [9.647, 2.476, 5.98], [9.248, 6.263, 13.129], [3.645, 10.388, 14.325], [3.389, 9.383, 10.217], [7.103, 3.987, 9.369], [3.072, 6.487, 8.378], [7.533, 4.379, 7.881], [9.741, 4.987, 12.218], [8.498, 3.562, 5.566], [2.8, 2.696, 7.504], [2.154, 1.718, 9.757], [0.642, 3.928, 10.205], [8.365, 9.802, 11.88], [9.347, 2.106, 7.543], [7.524, 4.675, 6.295], [9.826, 4.796, 10.602], [7.769, 8.031, 7.623], [3.379, 4.036, 9.97], [6.704, 9.218, 7.653], [0.28, 7.09, 8.861], [6.027, 8.278, 12.056], [3.265, 4.152, 5.42], [8.193, 6.123, 5.91], [9.105, 8.671, 5.383], [2.073, 3.221, 10.447], [3.03, 4.843, 14.266], [9.161, 0.609, 9.715], [6.212, 1.815, 10.978], [9.963, 10.041, 5.696], [0.976, 9.902, 5.177], [5.645, 8.907, 6.468], [2.952, 1.328, 8.368], [5.499, 0.371, 10.918], [2.262, 2.939, 12.037], [7.462, 8.638, 12.6], [1.972, 8.742, 10.824], [8.885, 0.723, 11.334], [4.447, 5.173, 10.464], [9.84, 6.242, 9.866], [2.338, 2.895, 5.947], [7.636, 1.713, 11.707], [3.872, 6.558, 9.808], [5.956, 4.98, 9.927], [3.351, 7.867, 7.543], [0.69, 3.065, 5.815], [9.98, 10.101, 7.318], [4.397, 5.188, 6.058], [4.772, 10.073, 9.721], [5.828, 9.083, 9.021], [4.389, 5.287, 12.085], [5.934, 4.643, 5.855], [2.359, 10.478, 5.792], [3.961, 5.355, 7.626], [3.424, 9.337, 5.37], [2.252, 0.192, 7.424], [2.692, 1.472, 5.197], [4.458, 0.77, 8.632], [8.807, 7.499, 6.516], [10.143, 7.243, 7.38], [4.354, 6.725, 5.443], [0.931, 8.393, 9.588], [8.469, 4.04, 10.216], [6.498, 2.488, 9.517], [9.003, 0.622, 8.1], [7.481, 0.161, 7.67], [2.34, 7.457, 11.734], [4.526, 5.341, 23.132], [5.676, 3.59, 23.557], [7.958, 8.843, 19.334], [2.037, 5.366, 18.86], [1.09, 8.896, 19.256], [1.406, 1.482, 15.798], [10.926, 3.6, 23.561], [5.931, 8.568, 18.619], [2.599, 10.128, 15.592], [9.998, 3.438, 19.912], [3.234, 3.598, 23.508], [4.786, 1.667, 18.747], [5.997, 5.342, 21.743], [7.332, 3.623, 19.863], [3.224, 2.028, 16.832], [5.996, 8.843, 21.741], [10.923, 10.599, 23.556], [6.577, 9.368, 15.964], [8.481, 10.598, 23.506], [8.523, 8.847, 21.549], [5.997, 1.845, 21.738], [3.482, 6.9, 18.09], [3.231, 10.595, 23.504], [7.294, 10.716, 19.888], [8.004, 5.629, 17.673], [3.275, 1.85, 21.549], [5.296, 3.188, 14.751], [3.274, 8.849, 21.544], [0.904, 1.629, 17.798], [5.673, 10.594, 23.554], [5.671, 7.092, 23.556], [5.108, 5.058, 18.734], [3.994, 3.441, 13.124], [1.862, 10.6, 22.031], [2.818, 1.637, 18.859], [8.524, 5.346, 21.551], [10.922, 7.096, 23.557], [2.69, 9.687, 18.259], [8.479, 7.1, 23.507], [4.958, 8.27, 16.309], [7.115, 3.594, 22.031], [6.729, 1.926, 18.88], [1.865, 3.6, 22.033], [10.535, 0.636, 14.825], [8.091, 8.455, 17.202], [8.526, 1.849, 21.55], [6.427, 3.17, 17.16], [8.483, 3.597, 23.508], [9.645, 7.051, 17.315], [4.524, 8.843, 23.129], [9.774, 8.847, 23.134], [5.116, 1.87, 16.287], [7.111, 7.094, 22.032], [9.777, 5.346, 23.135], [3.23, 7.099, 23.5], [4.529, 1.844, 23.132], [1.751, 7.135, 19.937], [8.744, 5.147, 19.506], [7.112, 10.595, 22.031], [0.746, 8.849, 21.744], [7.395, 8.991, 14.232], [1.51, 0.39, 19.991], [9.773, 10.054, 19.151], [8.705, 1.914, 18.164], [9.778, 1.849, 23.136], [2.942, 8.393, 16.706], [0.747, 1.852, 21.745], [3.275, 5.344, 21.547], [1.86, 7.098, 22.028], [10.178, 5.584, 16.009], [5.115, 10.729, 14.981], [0.745, 5.348, 21.742], [8.184, 5.709, 14.258], [0.813, 3.194, 14.847], [2.191, 7.253, 15.194], [3.56, 9.08, 13.451], [2.235, 3.458, 19.62], [10.02, 1.57, 19.523], [1.586, 8.23, 13.409], [5.576, 6.722, 18.267], [9.68, 2.157, 13.947], [8.276, 3.076, 15.022], [5.267, 2.745, 11.864], [1.366, 5.294, 15.088], [10.553, 5.466, 18.566], [6.558, 0.573, 17.052], [5.942, 5.775, 16.045], [2.162, 4.909, 16.955], [0.866, 8.101, 17.372], [1.475, 1.076, 12.368], [9.571, 7.575, 19.269], [4.28, 7.584, 12.244], [7.189, 4.465, 15.62], [7.236, 6.887, 19.892], [3.025, 1.347, 13.837], [8.458, 7.362, 12.312]]}, "run_times": ["melt and quench of 2 cells with the learned potential PET-MAD, 64 runs (168 atoms): 2,465 to 4,937 s each on 4 vCPUs (AMD EPYC, Intel Xeon).", "r²SCAN relaxation, 128 runs (168 atoms): 427 to 2,432 s each on 16 vCPUs (AMD EPYC, Intel Xeon).", "HSE06 single point, 4 runs (168 atoms): 837 to 1,033 s each on 16 vCPUs (AMD EPYC)."]}